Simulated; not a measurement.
{"formula": "C5H4ClNO3S", "space_group": "P2_1/c", "property": "Bader charges", "method": {"name": "r²SCAN+rVV10, with Bader's analysis of the density", "program": "our DFT code", "known_error": "In our tests on over 100 crystals, our DFT code's and VASP's mean charges of an element differed by 0.01 e in the median, and by about 0.3 e at most, in perchlorates, where our DFT code's match a calculation with all the electrons."}, "notes": ["Sites are numbered by element in the order of the structure's list, and are given only where an element's atoms differ by 0.05 e or more.", "A Bader charge is not an oxidation state: in a salt it's usually smaller, and in an alloy it also counts how the atoms share the space.", "Our own script averages the atoms' charges, and gives any maximum of the density on a bond between two like atoms of a non-metal or metalloid to those atoms.", "The remaining notes are on the crystal's structure and ground state.", "In a crystal of molecules, the gap in r²SCAN+rVV10 was typically 35 to 45% narrower than by G₀W₀ in our tests."], "values": {"mean_charges_e": {"C": 0.23, "H": 0.27, "O": -1.4, "N": -1.36, "S": 3.5, "Cl": -0.15}, "charges_of_unlike_sites_e": {"C1": 0.08, "C2": 0.09, "C3": 0.51, "C4": -0.09, "C5": 0.56, "H1": 0.16, "H2": 0.17, "H3": 0.55, "H4": 0.18}, "mean_basin_volumes_Å3": {"C": 9.7, "H": 4.4, "O": 17.1, "N": 12.9, "S": 4.8, "Cl": 24.5}}, "structure": {"cell": {"a": 7.1, "b": 6.6, "c": 14.607, "beta": 111.37}, "sites": [["C", "4e", 0.0176, 0.2307, 0.4031], ["C", "4e", 0.0861, 0.7107, 0.1978], ["C", "4e", 0.0913, 0.7239, 0.0361], ["C", "4e", 0.297, 0.6919, 0.2361], ["C", "4e", 0.3952, 0.681, 0.1703], ["H", "4e", 0.0221, 0.7394, 0.9572], ["H", "4e", 0.1795, 0.247, 0.9332], ["H", "4e", 0.3658, 0.6843, 0.0244], ["H", "4e", 0.4434, 0.1614, 0.3067], ["O", "4e", 0.3473, 0.1662, 0.1294], ["O", "4e", 0.3731, 0.0168, 0.8942], ["O", "4e", 0.3945, 0.6491, 0.91], ["N", "4e", 0.2915, 0.6946, 0.0736], ["S", "4e", 0.4441, 0.6694, 0.3653], ["Cl", "4e", 0.0519, 0.2062, 0.2279]], "relaxed_in": "r²SCAN+rVV10", "starting_structure": "a measured one from the Crystallography Open Database"}, "ground_state": {"method": "r²SCAN+rVV10", "program": "our DFT code", "energy_above_hull_meV_per_atom": 272, "magnetic_order": "none"}, "run_times": {"this_property": ["Our DFT code, r²SCAN+rVV10 single point with Bader charges (60 atoms, 64 k-points): 52 s on 16 vCPUs (Intel Xeon)."]}}